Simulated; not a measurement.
{"formula": "BaAc2BeS5", "space_group": "I4/mcm", "property": "elastic stiffness", "method": {"name": "r²SCAN, from the stresses under strains of about 1% with the atoms relaxed, at 0 K", "program": "dft", "known_error": "In our tests of r²SCAN on semiconductors and insulators without moments, the bulk modulus was typically 6% from the measured one (167 crystals), and the shear modulus 4%, mostly too high (57)."}, "notes": ["The constants are the independent ones, in Voigt's notation, with x along a and y in the plane of a and b.", "The first three moduli are a polycrystal's, as Hill's means of Reuss's and Voigt's bounds, and they give the sound speeds and the Debye temperature. The hydrostatic bulk modulus is a single crystal's, in the limit of zero pressure. The minimum conductivity is Cahill's estimate of what vibrations alone would carry in the same solid fully disordered, at high temperature, and isn't the crystal's.", "An elastically stable crystal can still have unstable vibrations.", "The values leave out spin–orbit coupling.", "The remaining notes are on the crystal's structure and ground state.", "The gap in r²SCAN is typically 20 to 30% too narrow, by our tests."], "structure": {"cell": {"a": 8.211, "c": 13.153}, "sites": [["Ba", "4a", 0, 0, 0.25], ["Be", "4b", 0, 0.5, 0.25], ["Ac", "8h", 0.1654, 0.6654, 0], ["S", "4c", 0, 0, 0], ["S", "16l", 0.1404, 0.6404, 0.3537]], "relaxed_in": "r²SCAN", "starting_structure": "a calculated one from the Alexandria database"}, "values": {"bulk_modulus_GPa": 63.8, "shear_modulus_GPa": 38.6, "young_modulus_GPa": 96.3, "poisson_ratio": 0.25, "elastically_stable": true, "elastic_constants_GPa": {"C11": 107, "C12": 41.2, "C13": 41.3, "C33": 111, "C44": 42.1, "C66": 42.6}, "density_g_per_cm3": 5.7, "hydrostatic_bulk_modulus_GPa": 63.8, "bulk_modulus_bounds_GPa": [63.8, 63.8], "shear_modulus_bounds_GPa": [38.3, 38.8], "universal_anisotropy_index": 0.07, "bulk_over_shear_modulus": 1.65, "young_moduli_along_x_y_z_GPa": [84.7, 84.7, 88.4], "linear_compressibilities_along_x_y_z_per_TPa": [5.34, 5.34, 5.02], "longitudinal_sound_speed_km_per_s": 4.5, "transverse_sound_speed_km_per_s": 2.6, "mean_sound_speed_km_per_s": 2.89, "debye_temperature_K": 296, "minimum_lattice_thermal_conductivity_W_per_m_K": 0.64}, "ground_state": {"method": "r²SCAN", "program": "dft", "energy_above_hull_meV_per_atom": 0, "magnetic_order": "none"}, "run_times": {"this_property": ["r²SCAN relaxation in a fixed cell for the elastic constants, 5 runs (18 atoms, 75 k-points): from 38 s (3 steps) to 91 s (7 steps) on 16 vCPUs (Intel Xeon), summing to 5.2 min."]}}